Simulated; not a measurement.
{"formula": "AgTa2S4", "space_group": "P-3m1", "property": "electric field gradients and quadrupole couplings", "method": {"name": "r²SCAN+rVV10", "program": "dft", "known_error": "In our tests on 74 crystals, 83 quadrupole couplings of various elements lay typically 10% from the measured ones, and within 25% four times in five, though small ones can be far off."}, "notes": ["The gradients are for atoms at rest. Vzz is the tensor's principal value of largest size. A coupling is the size of eQVzz/h, for the isotope's tabulated quadrupole moment Q (Stone, IAEA, INDC(NDS)-0833, 2021). A site's number counts its element's sites in the structure's order.", "Spin–orbit coupling is left out, which can move the gradients at and beside Ta. In our tests it moved some heavy elements' by next to nothing, and Bi's in Bi₂Se₃ by over half."], "caution": "Some of these results are doubtful; see the notes after them.", "structure": {"cell": {"a": 3.358, "c": 13.026}, "sites": [["Ag", "1a", 0, 0, 0], ["Ta", "2c", 0, 0, 0.2721], ["S", "2d", "1/3", "2/3", 0.1515], ["S", "2d", "1/3", "2/3", 0.3875]], "relaxed_in": "r²SCAN+rVV10", "starting_structure": "a calculated one from the Materials Project"}, "values": {"sites": {"Ag": {"Vzz_1e21_V_per_m2": -4.92, "asymmetry": 0.0}, "Ta": {"Vzz_1e21_V_per_m2": -5.16, "asymmetry": 0.0, "isotope": "181Ta", "quadrupole_coupling_size_MHz": 396, "highest_NQR_line_MHz": 84.8}, "S1": {"Vzz_1e21_V_per_m2": 0.91, "asymmetry": 0.0, "Vzz_axis": "along c", "isotope": "33S", "quadrupole_coupling_size_MHz": 1.52, "highest_NQR_line_MHz": 0.761}, "S2": {"Vzz_1e21_V_per_m2": -2.53, "asymmetry": 0.0, "Vzz_axis": "along c", "isotope": "33S", "quadrupole_coupling_size_MHz": 4.25, "highest_NQR_line_MHz": 2.12}}}, "ground_state": {"method": "r²SCAN+rVV10", "program": "dft", "energy_above_hull_meV_per_atom": 48, "magnetic_order": "none"}, "notes_on_the_results": {"notes": ["By Löwdin's projections, S1's p orbital along the axis of Vzz holds 1.59 electrons, and the two across it 1.55 each on average; S2's p orbital along the axis of Vzz holds 1.53 electrons, and the two across it 1.45 each on average. These counts move charge from anions to cations, so they compare only between sites with like neighbours, and to about 0.03 electron. In our tests an imbalance of under 0.2 electron followed the gradient poorly.", "At Ag and Ta, a coarser mesh of k-points may change the gradient by up to a quarter, or by 0.04 × 10²¹ V/m² where it is small.", "The remaining notes are on the crystal's structure and ground state.", "Another structure of this formula, one built by analogy with a form of AgNb₂S₄, in space group P3m1, lies 24 meV per atom below the crystal."]}, "run_times": {"this_property": ["r²SCAN+rVV10 single point with electric field gradients, 2 runs (7 atoms): 7 s (4,032 k-points) and 8 s (1,805 k-points) on 16 vCPUs.", "r²SCAN+rVV10 single point (7 atoms, 900 k-points): 16 s on 4 vCPUs (Intel Xeon).", "Together these used 5.1 vCPU-minutes."]}}